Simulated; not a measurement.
{"formula": "RbLiO", "space_group": "Pnma", "property": "band gap under pressure", "method": {"name": "r²SCAN, from cells of slightly less and more volume with the shape and atoms relaxed, at 0 K", "program": "dft", "known_error": "In our tests of r²SCAN on nine mostly stiff crystals without moments, the gap's dE/d ln V was on average 1.0 eV from the measured one and its dE/dP 7 meV per GPa, though a soft crystal's error per GPa can be many times that."}, "notes": ["The remaining notes are on the crystal's structure and ground state.", "The gap in r²SCAN is typically 20 to 30% too narrow, by our tests."], "structure": {"cell": {"a": 6.525, "b": 3.494, "c": 8.88}, "sites": [["Rb", "4c", 0.0027, 0.25, 0.1789], ["Li", "4c", 0.3977, 0.25, 0.0023], ["O", "4c", 0.187, 0.25, 0.5478]], "relaxed_in": "r²SCAN", "starting_structure": "a measured one from the Crystallography Open Database"}, "values": {"gap_slope_with_pressure_meV_per_GPa": 139, "gap_slope_with_log_volume_eV": -4.63, "least_direct_gap_slope_with_log_volume_eV": -4.96, "hydrostatic_bulk_modulus_GPa": 33.2}, "ground_state": {"method": "r²SCAN", "program": "dft", "energy_above_hull_meV_per_atom": 0, "band_gap_eV": 3.0, "magnetic_order": "none"}, "notes_on_the_results": {"notes": ["With 2% less and more volume (steps of 0.02 in ln V), and the shape and atoms relaxed, the pressure changes by +0.69 and −0.63 GPa, which is a bulk modulus of 33.2 GPa. Each 1% of volume changes a by 0.22%, b by 0.23% and c by 0.56%.", "The r²SCAN gap changes by +90 meV when squeezed and by −95 meV when stretched, so dE/d ln V is −4.63 eV and dE/dP is 139.5 meV per GPa.", "The least direct gap changes by +101 meV when squeezed and by −97 meV when stretched, so its dE/d ln V is −4.96 eV and its dE/dP is 149.5 meV per GPa."]}, "run_times": {"this_property": ["r²SCAN relaxation in a fixed cell, 8 runs (12 atoms, 192 k-points): from 5 s (1 step) to 12 s (5 steps) on 16 vCPUs (AMD EPYC), summing to 74 s.", "r²SCAN single point with band energies, 3 runs (12 atoms, 48 k-points): from 11 s (bands at 60 k-points) to 16 s (bands at 44 k-points) on 4 vCPUs (AMD EPYC), summing to 38 s.", "Together these used 22 vCPU-minutes."]}}